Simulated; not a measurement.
{"material": "amorphous SiO₂/largely crystalline HfO₂ with an oxide layer of 50% Li and 50% Mg", "family": "dipole layers between amorphous silica and largely crystalline hafnia", "design": {"dopant": "Li", "codopant": "Mg", "share": 50}, "added_cations_1e14_per_cm2": {"Li": 3.63, "Mg": 3.63}, "method": "Learned potentials made this structure. NEP89 quenched the two films, and PET-MAD relaxed them, and then, with every mass set to 25 u, melted the middle of the stack at 5000 K, held it at 3200 K for 4.5 ps, cooled it to 1400 K in 9 ps and then to 100 K, and relaxed it. r²SCAN at 500 eV (PAW, Γ point, dipole correction) then relaxed it for up to 12 steps, towards 0.12 eV/Å. Atoms tagged 0 stayed where the potentials put them, and those tagged 2 moved as one body. The undoped stacks' and crystalline oxides' values were calculated beforehand in the DFT code, with the same PAW files. A threshold shift is the vacuum step of a blank, which is the same stack with a layer of HfO₂, less this stack's.", "check_against_measurements": "This method missed its check: for six elements, differences between mean shifts were 0.32 V off, where 0.25 was allowed and predicting no change gives 0.44. That supports a large change's direction, and not its size. The other quantities are unchecked. No measured shift was compared for Li.", "limits": "There is no silicon channel, gate metal or fixed charge, and the layer was put at the interface by hand. The potentials have no explicit long-range electrostatics. PET-MAD's energies favour large dipoles more than r²SCAN's do, so it probably exaggerates differences between layers. The slab's free faces can set its gap. The melt's height is fixed by an assumed volume for each oxide, which the added thickness mostly repeats.", "note": "This is one small glass. Its step scatters from glass to glass by 0.6 to 1.2 V, depending on the layer, so only the mean of many is a prediction. A state's shares are as the DFT code divides it among the atoms, and another division would give other shares.", "zero_of_the_shifts": "The blank only adds HfO₂ to HfO₂, which should shift nothing, yet its vacuum step lies 0.26 ± 0.05 V from that of the stack with no layer, for an unknown cause. So the zero of these shifts is unsure by about that much, and those from the blank were mostly more negative than the measured ones.", "threshold_shift_of_all_cells_V": {"mean": -0.678, "standard_error": 0.085, "cells": 128, "mean_from_the_stack_with_no_layer": -0.414}, "r2SCAN": {"vacuum_step_hafnia_less_silica_eV": -1.927, "slab_gap_eV": 3.608, "highest_filled_state_shares": {"O": 0.95, "Si": 0.04, "Hf": 0.0, "Mg": 0.01, "Li": 0.0}, "lowest_empty_state_shares": {"O": 0.39, "Si": 0.0, "Hf": 0.61, "Mg": 0.0, "Li": 0.0}, "threshold_shift_V": 0.825, "largest_force_left_eV_per_angstrom": 0.105, "dopants": {"Li": {"effective_coordination_number": 3.19, "oxygen_bond_angstrom": 2.006, "share_of_its_oxygens_on_Si": 0.73, "share_of_its_oxygens_on_Hf": 0.45}, "Mg": {"effective_coordination_number": 3.98, "oxygen_bond_angstrom": 2.028, "share_of_its_oxygens_on_Si": 0.8, "share_of_its_oxygens_on_Hf": 0.4}}, "Si_O_Si_bridges": 42, "oxygens_on_one_Si": 12, "O_O_bonds": 0}, "structure_from_the_learned_potentials": {"cell_angstrom": [10.5, 10.5, 27.0], "elements": "O Si O Si O O Si Si O Si O Si O O O O Si O O O O Si Si O O O Si O O O O O Si O O O O Si O O O O Si O O Si Si Si O O O Si O O Si O O O O O O Si Si O O O O O Si Si Si Si O O O O O Hf O Hf O Hf O O O O Hf O O O Hf O O O Hf Hf O O O O O Hf O O O Hf O O O O O Hf Hf Hf Hf Hf Hf O O Hf O O O O Hf Hf O Hf O O Hf O Hf O O O O Hf Hf Hf O O O O Mg O O O Li O O Mg Mg Li O Li Li Mg", "tags": "11000111100000111010100001100110101010001001010000001100100111111111110012121112111122121221121111122122122212211212212221221212222211112212121111111111111111", "positions_angstrom": [[9.694, 9.673, 14.33], [6.473, 3.345, 10.566], [5.775, 4.204, 5.309], [0.482, 7.724, 5.952], [7.397, 4.171, 7.319], [2.725, 3.685, 9.734], [5.441, 0.349, 10.424], [6.419, 10.038, 13.236], [6.908, 3.419, 12.145], [7.151, 4.893, 5.872], [1.87, 5.605, 8.188], [2.647, 4.184, 8.198], [4.549, 8.046, 6.21], [10.038, 4.964, 7.184], [7.352, 2.704, 9.394], [6.252, 4.901, 10.077], [6.246, 6.499, 9.625], [0.224, 9.252, 5.408], [7.495, 7.576, 9.461], [6.677, 8.81, 7.323], [1.816, 10.228, 14.354], [1.114, 0.074, 5.86], [10.056, 5.0, 5.552], [2.691, 8.866, 8.113], [0.391, 0.531, 7.229], [0.861, 4.473, 11.632], [2.482, 4.15, 11.276], [0.072, 7.45, 7.528], [1.223, 1.496, 5.079], [10.296, 5.98, 9.755], [9.45, 9.18, 10.84], [8.544, 4.627, 5.048], [2.797, 9.364, 9.641], [0.797, 4.043, 5.072], [2.824, 3.08, 12.39], [3.434, 2.932, 5.363], [6.69, 10.21, 9.575], [5.918, 7.465, 6.841], [4.088, 4.281, 7.462], [10.306, 6.548, 5.07], [4.082, 7.393, 13.081], [8.363, 1.619, 7.414], [0.286, 5.98, 8.208], [0.437, 0.295, 12.153], [2.669, 10.062, 5.914], [7.806, 4.633, 12.929], [9.507, 0.617, 8.036], [7.537, 9.067, 8.669], [5.611, 6.534, 8.133], [2.092, 7.518, 5.9], [8.942, 9.605, 8.141], [4.738, 3.371, 6.266], [5.423, 2.02, 10.687], [9.867, 1.004, 9.598], [7.131, 2.637, 7.803], [1.788, 3.089, 7.326], [8.776, 4.999, 11.662], [5.706, 2.26, 7.036], [6.842, 6.506, 5.904], [6.782, 5.718, 13.433], [4.053, 10.401, 9.738], [10.476, 10.357, 10.635], [3.878, 7.069, 11.505], [5.333, 7.16, 10.789], [3.256, 5.58, 11.429], [2.966, 8.157, 10.73], [5.36, 10.291, 11.967], [1.419, 10.067, 9.946], [0.34, 0.249, 13.781], [10.226, 5.674, 11.366], [1.808, 2.898, 5.688], [3.081, 8.616, 6.548], [1.831, 4.766, 14.557], [2.053, 9.093, 21.948], [0.342, 3.412, 16.4], [5.553, 9.091, 21.944], [5.592, 8.07, 17.952], [0.111, 6.849, 17.759], [9.021, 8.104, 18.037], [3.804, 2.694, 21.51], [10.386, 1.792, 14.073], [3.849, 1.714, 17.815], [7.414, 0.326, 16.265], [4.056, 5.654, 16.159], [3.806, 4.163, 20.119], [7.305, 4.162, 20.128], [5.627, 4.231, 16.655], [2.062, 6.65, 21.892], [3.481, 8.406, 16.577], [0.303, 4.166, 20.132], [7.302, 2.689, 21.515], [0.235, 0.517, 16.412], [5.612, 0.286, 18.24], [9.052, 6.649, 21.9], [3.94, 6.872, 17.764], [0.306, 1.875, 17.85], [3.931, 0.416, 16.284], [7.365, 8.345, 16.186], [2.03, 5.838, 17.995], [2.057, 3.842, 21.94], [7.307, 1.437, 19.928], [5.623, 9.579, 16.515], [3.811, 6.691, 19.934], [0.296, 1.44, 19.934], [10.189, 5.964, 16.041], [5.556, 5.28, 20.416], [0.301, 9.412, 20.134], [7.306, 6.69, 19.937], [7.225, 5.542, 16.346], [3.802, 9.411, 20.127], [9.051, 3.84, 21.948], [8.964, 4.342, 16.413], [2.216, 4.313, 16.436], [3.804, 7.942, 21.521], [2.072, 9.895, 16.367], [0.303, 7.945, 21.528], [9.053, 5.281, 20.424], [2.116, 0.301, 18.243], [5.554, 1.397, 21.88], [7.303, 7.942, 21.524], [3.802, 1.436, 19.928], [9.02, 0.291, 18.276], [7.305, 9.409, 20.13], [5.555, 6.647, 21.894], [9.13, 9.567, 16.542], [0.302, 2.693, 21.518], [7.246, 2.976, 16.096], [5.554, 0.025, 20.411], [0.305, 6.692, 19.942], [9.051, 9.092, 21.952], [2.052, 0.028, 20.417], [5.551, 3.839, 21.941], [7.329, 6.976, 17.762], [0.637, 8.488, 16.731], [8.99, 2.865, 17.95], [9.018, 5.518, 18.265], [2.051, 1.401, 21.885], [9.052, 0.029, 20.418], [7.343, 1.65, 17.807], [2.056, 5.282, 20.418], [5.612, 2.836, 18.104], [9.049, 1.398, 21.891], [2.136, 2.864, 18.032], [5.533, 5.525, 18.282], [8.36, 1.985, 14.42], [7.0, 0.988, 13.523], [3.893, 3.148, 16.219], [10.384, 6.818, 12.487], [3.575, 9.303, 13.564], [8.697, 3.992, 14.162], [7.321, 8.745, 12.923], [1.136, 3.243, 13.449], [6.044, 7.429, 13.611], [3.358, 5.829, 14.093], [5.415, 9.427, 14.425], [0.383, 6.09, 14.26], [5.529, 2.07, 12.743], [9.224, 8.468, 12.59]]}, "structure_after_r2SCAN": {"cell_angstrom": [10.5, 10.5, 27.0], "elements": "O Si O Si O O Si Si O Si O Si O O O O Si O O O O Si Si O O O Si O O O O O Si O O O O Si O O O O Si O O Si Si Si O O O Si O O Si O O O O O O Si Si O O O O O Si Si Si Si O O O O O Hf O Hf O Hf O O O O Hf O O O Hf O O O Hf Hf O O O O O Hf O O O Hf O O O O O Hf Hf Hf Hf Hf Hf O O Hf O O O O Hf Hf O Hf O O Hf O Hf O O O O Hf Hf Hf O O O O Mg O O O Li O O Mg Mg Li O Li Li Mg", "tags": "11000111100000111010100001100110101010001001010000001100100111111111110012121112111122121221121111122122122212211212212221221212222211112212121111111111111111", "positions_angstrom": [[9.892, 9.838, 14.132], [6.508, 3.387, 10.547], [5.775, 4.204, 5.309], [0.482, 7.724, 5.952], [7.397, 4.171, 7.319], [2.706, 3.713, 9.744], [5.465, 0.42, 10.333], [6.498, 10.1, 13.028], [7.014, 3.496, 12.099], [7.151, 4.893, 5.872], [1.87, 5.605, 8.188], [2.647, 4.184, 8.198], [4.549, 8.046, 6.21], [10.038, 4.964, 7.184], [7.387, 2.736, 9.39], [6.237, 4.931, 10.078], [6.247, 6.518, 9.612], [0.224, 9.252, 5.408], [7.497, 7.597, 9.477], [6.677, 8.81, 7.323], [1.991, 10.52, 14.078], [1.114, 0.074, 5.86], [10.056, 5.0, 5.552], [2.691, 8.866, 8.113], [0.391, 0.531, 7.229], [0.781, 4.555, 11.606], [2.416, 4.258, 11.252], [0.072, 7.45, 7.528], [1.223, 1.496, 5.079], [10.28, 6.044, 9.728], [9.659, 9.266, 10.787], [8.544, 4.627, 5.048], [2.832, 9.517, 9.565], [0.797, 4.043, 5.072], [2.812, 3.247, 12.4], [3.434, 2.932, 5.363], [6.739, 10.261, 9.55], [5.918, 7.465, 6.841], [4.088, 4.281, 7.462], [10.306, 6.548, 5.07], [4.096, 7.517, 12.97], [8.363, 1.619, 7.414], [0.286, 5.98, 8.208], [0.535, 0.601, 11.987], [2.669, 10.062, 5.914], [7.804, 4.795, 12.842], [9.507, 0.617, 8.036], [7.537, 9.067, 8.669], [5.611, 6.534, 8.133], [2.092, 7.518, 5.9], [8.942, 9.605, 8.141], [4.738, 3.371, 6.266], [5.447, 2.079, 10.676], [9.848, 1.106, 9.551], [7.131, 2.637, 7.803], [1.788, 3.089, 7.326], [8.66, 5.368, 11.586], [5.706, 2.26, 7.036], [6.842, 6.506, 5.904], [6.629, 5.686, 13.46], [4.113, 10.522, 9.57], [10.575, 10.518, 10.547], [3.826, 7.188, 11.411], [5.296, 7.203, 10.726], [3.122, 5.742, 11.31], [2.978, 8.383, 10.733], [5.326, 10.292, 11.845], [1.51, 10.323, 9.821], [0.468, 0.492, 13.593], [10.212, 5.813, 11.331], [1.808, 2.898, 5.688], [3.081, 8.616, 6.548], [2.055, 5.108, 14.322], [2.336, 9.458, 21.621], [0.64, 3.671, 15.992], [5.836, 9.456, 21.616], [5.878, 8.387, 17.694], [0.403, 7.169, 17.451], [9.324, 8.426, 17.733], [4.087, 3.059, 21.183], [10.371, 1.971, 13.932], [4.12, 2.074, 17.481], [7.73, 0.687, 15.917], [4.325, 6.005, 15.842], [4.089, 4.528, 19.792], [7.588, 4.527, 19.801], [5.898, 4.582, 16.304], [2.345, 7.015, 21.565], [3.803, 8.78, 16.359], [0.586, 4.531, 19.804], [7.586, 3.054, 21.187], [0.524, 0.796, 16.132], [5.89, 0.64, 17.916], [9.336, 7.014, 21.572], [4.227, 7.193, 17.465], [0.575, 2.195, 17.513], [4.202, 0.776, 15.951], [7.625, 8.697, 15.941], [2.319, 6.163, 17.723], [2.34, 4.207, 21.612], [7.59, 1.802, 19.601], [5.838, 9.857, 16.262], [4.095, 7.056, 19.606], [0.579, 1.805, 19.606], [10.477, 6.262, 15.747], [5.839, 5.645, 20.089], [0.584, 9.777, 19.807], [7.589, 7.055, 19.61], [7.535, 5.864, 16.062], [4.085, 9.776, 19.8], [9.334, 4.206, 21.62], [9.244, 4.65, 16.07], [2.49, 4.658, 16.162], [4.088, 8.307, 21.193], [2.358, 10.218, 16.065], [0.586, 8.31, 21.2], [9.336, 5.646, 20.096], [2.401, 0.658, 17.924], [5.838, 1.762, 21.553], [7.587, 8.307, 21.197], [4.085, 1.801, 19.601], [9.287, 0.648, 17.968], [7.589, 9.774, 19.802], [5.838, 7.012, 21.566], [9.39, 9.879, 16.269], [0.585, 3.058, 21.191], [7.44, 3.277, 15.776], [5.837, 0.39, 20.084], [0.588, 7.057, 19.615], [9.334, 9.458, 21.625], [2.335, 0.394, 20.089], [5.834, 4.204, 21.613], [7.623, 7.299, 17.464], [0.98, 8.772, 16.436], [9.26, 3.2, 17.581], [9.31, 5.85, 17.962], [2.335, 1.766, 21.557], [9.335, 0.394, 20.09], [7.594, 1.994, 17.478], [2.34, 5.647, 20.09], [5.867, 3.197, 17.78], [9.333, 1.763, 21.564], [2.392, 3.21, 17.719], [5.817, 5.864, 17.955], [8.357, 2.102, 14.245], [7.049, 1.066, 13.261], [4.153, 3.494, 15.888], [10.492, 6.972, 12.401], [3.687, 9.49, 13.168], [8.891, 4.243, 13.944], [7.399, 8.801, 12.718], [1.085, 3.512, 13.491], [6.06, 7.515, 13.418], [3.655, 5.895, 13.847], [5.536, 9.504, 14.241], [0.78, 6.498, 14.04], [5.404, 2.152, 12.685], [9.339, 8.598, 12.51]]}, "run_times": ["melt and quench of 2 cells with the learned potential PET-MAD, 64 runs (158 atoms): 2,810 to 4,881 s each on 4 vCPUs (AMD EPYC, Intel Xeon).", "r²SCAN relaxation, 128 runs (158 atoms): 86 to 916 s each on 16 vCPUs (AMD EPYC, Intel Xeon).", "HSE06 single point, 4 runs (158 atoms): 367 to 1,049 s each on 16 vCPUs (AMD EPYC, Intel Xeon)."]}